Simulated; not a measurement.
{"material": "amorphous SiO₂/largely crystalline HfO₂ with an oxide layer of 75% B and 25% Lu", "family": "dipole layers between amorphous silica and largely crystalline hafnia", "design": {"dopant": "Lu", "codopant": "B", "share": 75}, "added_cations_1e14_per_cm2": {"B": 5.44, "Lu": 1.81}, "method": "Learned potentials made this structure. NEP89 quenched the two films, and PET-MAD relaxed them, and then, with every mass set to 25 u, melted the middle of the stack at 5000 K, held it at 3200 K for 4.5 ps, cooled it to 1400 K in 9 ps and then to 100 K, and relaxed it. r²SCAN at 500 eV (PAW, Γ point, dipole correction) then relaxed it for up to 12 steps, towards 0.12 eV/Å. Atoms tagged 0 stayed where the potentials put them, and those tagged 2 moved as one body. The undoped stacks' and crystalline oxides' values were calculated beforehand in the DFT code, with the same PAW files. A threshold shift is the vacuum step of a blank, which is the same stack with a layer of HfO₂, less this stack's.", "check_against_measurements": "This method missed its check: for six elements, differences between mean shifts were 0.32 V off, where 0.25 was allowed and predicting no change gives 0.44. That supports a large change's direction, and not its size. The other quantities are unchecked. No measured shift was compared for B. No measured shift was compared for Lu.", "limits": "There is no silicon channel, gate metal or fixed charge, and the layer was put at the interface by hand. The potentials have no explicit long-range electrostatics. PET-MAD's energies favour large dipoles more than r²SCAN's do, so it probably exaggerates differences between layers. The slab's free faces can set its gap. The melt's height is fixed by an assumed volume for each oxide, which the added thickness mostly repeats.", "note": "This is one small glass. Its step scatters from glass to glass by 0.6 to 1.2 V, depending on the layer, so only the mean of many is a prediction. A state's shares are as the DFT code divides it among the atoms, and another division would give other shares.", "zero_of_the_shifts": "The blank only adds HfO₂ to HfO₂, which should shift nothing, yet its vacuum step lies 0.26 ± 0.05 V from that of the stack with no layer, for an unknown cause. So the zero of these shifts is unsure by about that much, and those from the blank were mostly more negative than the measured ones. This layer's mean shift is negative from the blank and positive from the stack with no layer, so the calculation doesn't show which way it moves a threshold.", "threshold_shift_of_all_cells_V": {"mean": -0.133, "standard_error": 0.079, "cells": 128, "mean_from_the_stack_with_no_layer": 0.132}, "r2SCAN": {"vacuum_step_hafnia_less_silica_eV": -1.339, "slab_gap_eV": 4.339, "highest_filled_state_shares": {"Si": 0.0, "O": 0.94, "Hf": 0.05, "Lu": 0.0, "B": 0.0}, "lowest_empty_state_shares": {"Si": 0.0, "O": 0.39, "Hf": 0.6, "Lu": 0.0, "B": 0.0}, "threshold_shift_V": -0.169, "largest_force_left_eV_per_angstrom": 0.531, "dopants": {"B": {"effective_coordination_number": 2.98, "oxygen_bond_angstrom": 1.367, "share_of_its_oxygens_on_Si": 0.5, "share_of_its_oxygens_on_Hf": 0.44}, "Lu": {"effective_coordination_number": 4.68, "oxygen_bond_angstrom": 2.165, "share_of_its_oxygens_on_Si": 0.33, "share_of_its_oxygens_on_Hf": 0.78}}, "Si_O_Si_bridges": 42, "oxygens_on_one_Si": 12, "O_O_bonds": 0}, "structure_from_the_learned_potentials": {"cell_angstrom": [10.5, 10.5, 29.0], "elements": "Si O O O O O O Si O Si O O Si O Si Si O O O O O O O Si O Si Si Si O Si O O Si O Si O O O Si Si O O O O O O Si Si O O O O O O Si Si O O O O O Si Si O O O O Si O Si O Si O Hf Hf O Hf Hf Hf O O Hf Hf O O Hf Hf O Hf O O O O O O O Hf O Hf Hf O O O Hf O O O O O O Hf O O Hf O O O Hf O O O Hf O O O Hf O Hf O O O O O O O Hf Hf O Hf Hf O O O O Lu O B O O B O O O O O O B Lu B B B O O O", "tags": "00010101010100010110011010101001110000010110100111100011001011001011111012222121222122121121212221111221221122111111122222211221112121211221211111111111111111111111", "positions_angstrom": [[4.192, 7.309, 6.334], [10.113, 2.678, 7.01], [5.676, 0.878, 5.212], [3.941, 5.375, 12.676], [7.445, 2.252, 6.718], [5.611, 9.13, 12.692], [2.158, 2.069, 6.489], [9.68, 6.964, 13.15], [2.629, 6.923, 6.107], [2.211, 0.5, 12.099], [1.363, 6.406, 8.435], [2.268, 5.645, 10.758], [7.486, 5.762, 8.669], [6.693, 7.176, 8.555], [5.198, 10.013, 6.031], [9.194, 0.276, 9.6], [8.448, 8.192, 6.468], [7.426, 1.847, 12.683], [9.02, 5.638, 12.531], [10.499, 6.681, 6.067], [5.989, 3.708, 5.344], [1.103, 9.821, 11.986], [0.729, 7.795, 10.343], [3.377, 1.341, 7.284], [9.382, 8.267, 12.181], [1.363, 6.176, 6.807], [8.537, 0.61, 12.714], [5.959, 2.256, 6.094], [3.478, 7.792, 11.797], [1.162, 3.162, 7.17], [6.44, 9.789, 7.052], [6.699, 3.98, 12.416], [1.012, 6.239, 9.959], [8.947, 0.274, 11.193], [8.837, 1.728, 7.315], [5.156, 6.067, 5.975], [8.263, 9.516, 8.871], [6.666, 4.734, 7.714], [5.213, 7.354, 9.172], [10.016, 1.053, 15.327], [4.788, 8.552, 5.428], [4.841, 4.224, 14.767], [4.75, 6.149, 10.161], [4.737, 2.256, 7.194], [7.684, 4.294, 15.474], [1.644, 3.34, 8.726], [6.424, 5.077, 6.12], [4.498, 9.035, 11.535], [7.681, 5.36, 10.196], [3.639, 10.405, 11.608], [2.299, 7.51, 16.59], [8.926, 6.031, 7.985], [8.643, 1.626, 8.922], [3.774, 10.405, 6.7], [4.196, 5.658, 14.24], [8.955, 4.918, 11.084], [4.245, 7.67, 7.932], [7.83, 5.786, 5.62], [5.193, 8.715, 10.109], [1.404, 4.589, 6.484], [8.745, 3.318, 11.334], [0.494, 8.367, 11.819], [8.938, 6.659, 6.474], [8.978, 0.225, 6.702], [0.766, 10.471, 15.352], [2.813, 1.052, 8.782], [10.302, 5.226, 10.283], [1.566, 1.754, 9.524], [0.32, 0.639, 9.351], [3.628, 6.226, 11.356], [0.825, 7.163, 12.913], [8.029, 9.513, 7.26], [7.713, 9.931, 13.409], [9.548, 1.467, 23.361], [4.3, 9.3, 22.26], [0.801, 7.861, 23.784], [6.049, 1.465, 23.362], [9.323, 5.368, 19.681], [9.548, 6.716, 23.36], [0.92, 9.798, 20.036], [2.55, 8.184, 21.968], [7.798, 9.303, 22.263], [2.549, 6.713, 23.357], [2.931, 5.554, 15.299], [0.796, 5.42, 23.727], [0.799, 4.05, 22.259], [8.414, 8.026, 18.149], [7.794, 5.423, 23.734], [9.362, 0.321, 19.65], [10.08, 7.201, 19.286], [7.8, 2.615, 23.787], [10.056, 7.641, 16.832], [6.049, 2.936, 21.972], [5.219, 5.798, 17.248], [7.8, 7.864, 23.788], [4.298, 7.861, 23.786], [7.797, 4.053, 22.261], [9.694, 1.167, 13.698], [6.687, 0.294, 16.334], [6.066, 2.918, 19.633], [2.326, 7.092, 19.228], [2.549, 2.933, 21.966], [4.297, 2.612, 23.786], [2.736, 0.441, 19.666], [7.794, 0.174, 23.736], [9.537, 0.214, 21.776], [7.422, 7.057, 16.596], [2.465, 9.876, 17.865], [0.801, 2.612, 23.785], [2.544, 0.209, 21.775], [2.582, 5.236, 19.636], [7.813, 9.333, 20.119], [4.323, 4.162, 20.051], [1.072, 8.284, 18.257], [2.225, 0.907, 13.661], [7.269, 1.239, 19.155], [4.721, 10.292, 17.319], [0.799, 9.3, 22.259], [9.548, 8.188, 21.972], [6.044, 0.212, 21.776], [0.796, 0.17, 23.729], [4.299, 4.051, 22.259], [2.545, 5.459, 21.774], [2.059, 1.954, 18.647], [2.251, 4.455, 17.788], [6.049, 6.713, 23.36], [6.043, 5.462, 21.774], [5.953, 10.194, 19.529], [9.361, 4.54, 17.849], [6.766, 9.249, 17.803], [4.299, 0.17, 23.731], [9.732, 9.637, 18.152], [6.05, 8.186, 21.972], [0.753, 4.416, 20.027], [9.536, 5.463, 21.775], [6.537, 3.305, 14.333], [7.294, 5.144, 17.247], [9.548, 2.937, 21.972], [2.549, 1.464, 23.359], [0.546, 3.113, 17.908], [4.298, 5.419, 23.73], [6.052, 3.469, 17.749], [4.688, 1.386, 19.644], [7.669, 6.326, 18.999], [5.396, 7.736, 16.423], [5.897, 1.763, 15.369], [2.011, 0.3, 14.885], [5.017, 6.964, 14.54], [8.598, 0.596, 15.981], [6.467, 9.456, 13.675], [0.109, 2.339, 16.109], [9.249, 7.151, 14.674], [4.214, 9.416, 20.142], [1.838, 1.769, 11.135], [9.936, 2.052, 19.103], [3.135, 0.071, 15.627], [3.411, 10.25, 16.928], [4.135, 4.106, 16.863], [7.598, 3.073, 12.024], [10.158, 6.962, 15.68], [1.982, 6.454, 15.829], [6.149, 9.388, 15.019], [7.756, 3.968, 20.183], [0.702, 6.109, 15.459]]}, "structure_after_r2SCAN": {"cell_angstrom": [10.5, 10.5, 29.0], "elements": "Si O O O O O O Si O Si O O Si O Si Si O O O O O O O Si O Si Si Si O Si O O Si O Si O O O Si Si O O O O O O Si Si O O O O O O Si Si O O O O O Si Si O O O O Si O Si O Si O Hf Hf O Hf Hf Hf O O Hf Hf O O Hf Hf O Hf O O O O O O O Hf O Hf Hf O O O Hf O O O O O O Hf O O Hf O O O Hf O O O Hf O O O Hf O Hf O O O O O O O Hf Hf O Hf Hf O O O O Lu O B O O B O O O O O O B Lu B B B O O O", "tags": "00010101010100010110011010101001110000010110100111100011001011001011111012222121222122121121212221111221221122111111122222211221112121211221211111111111111111111111", "positions_angstrom": [[4.192, 7.309, 6.334], [10.113, 2.678, 7.01], [5.676, 0.878, 5.212], [3.932, 5.147, 12.542], [7.445, 2.252, 6.718], [5.478, 9.008, 12.852], [2.158, 2.069, 6.489], [9.693, 6.887, 13.176], [2.629, 6.923, 6.107], [2.224, 0.406, 12.117], [1.363, 6.406, 8.435], [2.231, 5.597, 10.733], [7.486, 5.762, 8.669], [6.693, 7.176, 8.555], [5.198, 10.013, 6.031], [9.199, 0.273, 9.603], [8.448, 8.192, 6.468], [7.457, 1.736, 12.661], [9.066, 5.582, 12.49], [10.499, 6.681, 6.067], [5.989, 3.708, 5.344], [1.092, 9.762, 11.942], [0.617, 7.709, 10.374], [3.377, 1.341, 7.284], [9.368, 8.24, 12.287], [1.363, 6.176, 6.807], [8.505, 0.447, 12.716], [5.959, 2.256, 6.094], [3.484, 7.665, 11.815], [1.162, 3.162, 7.17], [6.44, 9.789, 7.052], [6.742, 3.882, 12.514], [0.971, 6.18, 9.944], [8.95, 0.192, 11.19], [8.837, 1.728, 7.315], [5.156, 6.067, 5.975], [8.263, 9.516, 8.871], [6.666, 4.734, 7.714], [5.213, 7.354, 9.172], [9.992, 0.654, 15.343], [4.788, 8.552, 5.428], [4.763, 3.832, 14.629], [4.728, 6.104, 10.096], [4.737, 2.256, 7.194], [7.582, 3.819, 15.558], [1.644, 3.34, 8.726], [6.424, 5.077, 6.12], [4.489, 8.932, 11.599], [7.681, 5.335, 10.19], [3.633, 10.304, 11.596], [2.173, 7.017, 16.559], [8.926, 6.031, 7.985], [8.643, 1.626, 8.922], [3.774, 10.405, 6.7], [4.206, 5.309, 14.117], [8.956, 4.851, 11.059], [4.245, 7.67, 7.932], [7.83, 5.786, 5.62], [5.215, 8.66, 10.173], [1.404, 4.589, 6.484], [8.749, 3.255, 11.32], [0.465, 8.313, 11.85], [8.938, 6.659, 6.474], [8.978, 0.225, 6.702], [0.733, 10.068, 15.236], [2.813, 1.052, 8.782], [10.29, 5.12, 10.219], [1.579, 1.748, 9.553], [0.322, 0.656, 9.366], [3.622, 6.122, 11.304], [0.83, 7.123, 12.941], [8.029, 9.513, 7.26], [7.605, 9.825, 13.382], [9.455, 0.842, 23.411], [4.208, 8.676, 22.31], [0.709, 7.237, 23.834], [5.956, 0.84, 23.411], [9.193, 4.837, 19.742], [9.455, 6.092, 23.41], [0.85, 9.148, 20.111], [2.457, 7.559, 22.017], [7.705, 8.678, 22.313], [2.457, 6.088, 23.407], [2.898, 5.22, 15.138], [0.703, 4.796, 23.776], [0.706, 3.425, 22.308], [8.358, 7.468, 18.135], [7.701, 4.798, 23.783], [9.524, -0.406, 19.707], [9.976, 6.644, 19.348], [7.708, 1.991, 23.837], [10.02, 6.897, 16.917], [5.957, 2.311, 22.022], [5.132, 5.428, 17.159], [7.708, 7.24, 23.837], [4.206, 7.237, 23.836], [7.705, 3.428, 22.311], [9.651, 0.942, 13.742], [6.718, 0.04, 16.587], [5.877, 2.399, 19.614], [2.223, 6.434, 19.239], [2.457, 2.308, 22.016], [4.204, 1.988, 23.835], [2.692, -0.151, 19.75], [7.702, -0.451, 23.786], [9.444, -0.411, 21.826], [7.419, 6.524, 16.59], [2.356, 9.344, 17.897], [0.709, 1.987, 23.835], [2.452, -0.416, 21.825], [2.462, 4.591, 19.678], [7.778, 8.934, 20.125], [4.211, 3.579, 20.119], [1.029, 7.66, 18.24], [2.281, 0.674, 13.72], [6.785, 0.728, 18.614], [4.617, 9.806, 17.418], [0.707, 8.675, 22.309], [9.455, 7.563, 22.022], [5.952, -0.412, 21.825], [0.703, -0.454, 23.778], [4.206, 3.426, 22.308], [2.453, 4.834, 21.824], [1.778, 1.354, 18.952], [2.18, 3.815, 17.816], [5.957, 6.089, 23.41], [5.95, 4.837, 21.824], [5.84, 9.629, 19.529], [9.243, 3.971, 17.947], [6.712, 8.692, 17.814], [4.207, -0.454, 23.781], [9.737, 9.01, 18.1], [5.958, 7.562, 22.022], [0.613, 3.798, 20.054], [9.444, 4.838, 21.824], [6.489, 2.903, 14.328], [7.147, 4.656, 17.308], [9.456, 2.313, 22.022], [2.457, 0.839, 23.408], [0.371, 2.539, 18.068], [4.206, 4.795, 23.78], [5.795, 3.102, 17.788], [4.541, 0.817, 19.848], [7.553, 5.806, 19.044], [5.467, 7.38, 16.348], [5.916, 1.352, 15.388], [2.001, -0.046, 14.884], [5.086, 6.562, 14.469], [8.61, 0.164, 16.034], [6.414, 9.302, 13.782], [0.125, 1.876, 16.196], [9.24, 6.961, 14.712], [4.156, 8.785, 20.166], [1.874, 1.705, 11.171], [9.606, 1.381, 19.05], [3.069, -0.323, 15.697], [3.32, 9.764, 16.988], [4.004, 3.784, 16.721], [7.633, 3.006, 12.059], [10.109, 6.508, 15.648], [1.901, 6.039, 15.682], [6.225, 9.104, 15.124], [7.605, 3.351, 20.204], [0.64, 5.695, 15.264]]}, "run_times": ["melt and quench of 2 cells with the learned potential PET-MAD, 64 runs (164 atoms): 1,990 to 3,538 s each on 4 vCPUs (AMD EPYC, Intel Xeon).", "r²SCAN relaxation, 128 runs (164 atoms): 103 to 1,039 s each on 16 vCPUs (AMD EPYC, Intel Xeon).", "HSE06 single point, 4 runs (164 atoms): 439 to 869 s each on 16 vCPUs (AMD EPYC, Intel Xeon)."]}